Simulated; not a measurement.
{"formula": "SbOCl", "space_group": "P2_1/c", "property": "Mössbauer parameters", "of": {"nucleus": "121Sb"}, "method": {"name": "r²SCAN", "program": "dft", "known_error": "In our tests its isomer shifts missed 16 measured ones by 0.5 mm/s on average, and its quadrupole couplings missed 83 measured ones of various elements, three of them Sb's, by 10% in the median."}, "notes": ["The parameters are for atoms at rest. Velocities are for the γ ray of 37.13 keV. The coupling is eQVzz, for the ground level's tabulated quadrupole moment Q of −543 mb (Stone, IAEA, INDC(NDS)-0833, 2021). A site's number counts its element's sites in the structure's order.", "The isomer shift is against InSb, from the density at the nucleus by a straight line that is fitted to the measured shifts of 16 sites. In our tests that line put InSb itself at +0.47 mm/s, and not at zero. How well it ranks similar crystals hasn't been tested.", "Spin–orbit coupling is left out, which can move the gradients at and beside Sb. In our tests it moved some heavy elements' by next to nothing, and Bi's in Bi₂Se₃ by over half.", "The remaining notes are on the crystal's structure and ground state.", "The gap in r²SCAN is typically 20 to 30% too narrow, by our tests.", "With spin–orbit coupling a gap in r²SCAN is usually too narrow, so it needn't be nearer the real one than the gap without."], "caution": "The crystal's structure or ground state is in some doubt; see the notes after the results.", "values": {"sites": {"Sb1": {"isomer_shift_mm_per_s": -5.2, "quadrupole_coupling_mm_per_s": 14.85, "Vzz_1e21_V_per_m2": -33.9, "asymmetry": 0.21, "Vzz_axis": "at 43° to its shortest bond (to O)"}, "Sb2": {"isomer_shift_mm_per_s": -5.16, "quadrupole_coupling_mm_per_s": 16.54, "Vzz_1e21_V_per_m2": -37.7, "asymmetry": 0.39, "Vzz_axis": "at 33° to its shortest bond (to O)"}, "Sb3": {"isomer_shift_mm_per_s": -4.87, "quadrupole_coupling_mm_per_s": 15.23, "Vzz_1e21_V_per_m2": -34.7, "asymmetry": 0.07, "Vzz_axis": "at 40° to its shortest bond (to O)"}}, "mean_isomer_shift_mm_per_s": -5.08}, "structure": {"cell": {"a": 8.012, "b": 11.021, "c": 9.644, "beta": 103.63}, "sites": [["Sb", "4e", 0.0287, 0.1677, 0.2344], ["Sb", "4e", 0.2169, 0.5259, 0.0765], ["Sb", "4e", 0.4085, 0.7427, 0.4081], ["O", "4e", 0.0301, 0.067, 0.4077], ["O", "4e", 0.2159, 0.6607, 0.9441], ["O", "4e", 0.2229, 0.6593, 0.2588], ["Cl", "4e", 0.097, 0.1465, 0.867], ["Cl", "4e", 0.3806, 0.598, 0.5883], ["Cl", "4e", 0.395, 0.1089, 0.3496]], "relaxed_in": "r²SCAN", "starting_structure": "a calculated one from the Materials Project"}, "ground_state": {"method": "r²SCAN", "program": "dft", "energy_above_hull_meV_per_atom": 0, "magnetic_order": "none"}, "notes_on_the_results": {"notes": ["By Löwdin's projections, Sb1's valence shell holds 1.78 s and 1.90 p electrons, of which the p orbital along the axis of Vzz holds 0.81 electrons, and the two across it 0.54 each on average; Sb2's valence shell holds 1.75 s and 1.83 p electrons, of which the p orbital along the axis of Vzz holds 0.79 electrons, and the two across it 0.52 each on average; Sb3's valence shell holds 1.77 s and 1.92 p electrons, of which the p orbital along the axis of Vzz holds 0.82 electrons, and the two across it 0.55 each on average. These counts move charge from anions to cations, so they compare only between sites with like neighbours, and to about 0.03 electron. In our tests such counts followed large changes of a gradient, but not always those of about 10%. In a few test crystals an s electron was worth about −19 mm/s of shift, and a p electron +1.", "The remaining notes are on the crystal's structure and ground state.", "The ground state's band edges weren't searched for again with spin–orbit coupling, so its gap with that may be too wide."]}, "run_times": {"this_property": ["r²SCAN single point with electric field gradients (36 atoms, 48 k-points): 22 s on 16 vCPUs (AMD EPYC).", "r²SCAN single point (36 atoms, 48 k-points): 40 s on 16 vCPUs (AMD EPYC).", "Together these used 17 vCPU-minutes."]}}